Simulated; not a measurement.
{"formula": "ZrTi2Nb", "space_group": "P4/mmm", "property": "magnetic ordering temperature, exchange couplings and magnons", "method": {"name": "r²SCAN linear response, with a classical Monte Carlo", "program": "The DFT code and UppASD 6.0.2"}, "notes": ["The spins are turned slightly, with all the electrons free to relax, and the energy is mapped on E = −Σ J e·e over pairs of unit vectors, so a positive J favours parallel spins.", "The model leaves out anisotropy, which can hold a collinear order against a small gain.", "The Curie–Weiss temperature is much rougher than an ordering temperature, and can have the wrong sign where couplings compete.", "A coupling's neighbours are the number of such pairs that an atom of its first site has, on average.", "The remaining notes are on the crystal's structure and ground state.", "r²SCAN can give a metal moments that are too large, or that the real one lacks, and can choose the wrong order."], "caution": "Some of these results are doubtful; see the notes after them.", "values": {"neel_temperature_K": null, "mean_field_temperature_K": null, "curie_weiss_temperature_K": -408, "model_keeps_the_order": false, "magnon_bandwidth_meV": null, "mean_spins_with_what_they_induce_μB": {"Ti": 1.81}, "chief_couplings": [{"pair": "Ti–Ti", "distance_Å": 3.0, "neighbours": 1, "spins": "opposed", "J_meV": -70.4}, {"pair": "Ti–Ti", "distance_Å": 3.38, "neighbours": 4, "spins": "opposed", "J_meV": -28.6}, {"pair": "Ti–Ti", "distance_Å": 3.77, "neighbours": 1, "spins": "opposed", "J_meV": -17.8}, {"pair": "Ti–Ti", "distance_Å": 4.52, "neighbours": 4, "spins": "parallel", "J_meV": 5.3}, {"pair": "Ti–Ti", "distance_Å": 4.78, "neighbours": 4, "spins": "parallel", "J_meV": 14.1}, {"pair": "Ti–Ti", "distance_Å": 6.76, "neighbours": 2, "spins": "parallel", "J_meV": -4.7}, {"pair": "Ti–Ti", "distance_Å": 6.76, "neighbours": 4, "spins": "parallel", "J_meV": 1.2}]}, "structure": {"cell": {"a": 3.378, "c": 6.767}, "sites": [["Zr", "1a", 0, 0, 0], ["Ti", "2h", 0.5, 0.5, 0.2787], ["Nb", "1b", 0, 0, 0.5]], "relaxed_in": "r²SCAN", "starting_structure": "a calculated one from the Alexandria database"}, "ground_state": {"method": "r²SCAN", "program": "dft", "energy_above_hull_meV_per_atom": 39, "magnetic_order": "antiferromagnetic"}, "notes_on_the_results": {"notes": ["The state that began with all its spins parallel has lost its moments, and lies 68 meV per spin above this order in r²SCAN, which is far less than parallel spins do in the model. So its spins don't follow the model, and none of these values can be relied on.", "In this calculation it is a metal.", "All of one atom's couplings add up to: Ti +266 meV. In such a sum each counts as positive where it favours this order. The model fades them out between 12 and 24 Å, and each sum is of the faded ones, though the chief couplings are given whole. In the model, parallel spins lie 186 meV per spin above this order, with the structure held.", "Cooled in UppASD, the model ends in another collinear order, 9.6 meV per spin below this order. That gain is 6.7% of the cooled state's energy. In that state the Ti–Ti pairs at 3.77 Å that are opposed in this order have a mean cosine of +1.00, and the Ti–Ti pairs at 6.09 Å that are opposed in this order have a mean cosine of +1.00.", "In a classical Monte Carlo (UppASD) the cooled state orders at 816 K, against 1100 K in mean field. Since that state isn't the collinear order that was calculated, neither of its temperatures is given as a value. Couplings from small turns may not hold so far from the calculated order, so they suggest only that turning some spins would lower it.", "The response is on a k-mesh of 576 points, with a smearing of 0.1 eV.", "A metal's distant couplings converge slowly. In our test on 142 metals of up to 16 atoms, by the force theorem, a k-mesh 1.5 times as fine, with the couplings faded out by 36 Å, changed the mean-field temperature by a median 1%. It changed those stiffnesses and magnon speeds that we would give as values by a median 3%, and one in ten by over 14%, and it reversed the order's stability against small turns in 9 of the metals."]}, "run_times": {"this_property": ["r²SCAN single point (8 atoms, 96 k-points, spin-polarised, light settings): 22 s on 4 vCPUs (Intel Xeon).", "r²SCAN single point with exchange couplings (8 atoms, 576 k-points, spin-polarised): 12 min on 8 vCPUs (Intel Xeon).", "UppASD, classical Heisenberg Monte Carlo temperature scan with the model's ground state (4 spins and 2,978 couplings per cell, supercells of some thousands of spins): 9.1 min on 4 vCPUs (AMD EPYC).", "Together these used 2.2 vCPU-hours."]}}